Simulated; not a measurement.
{"formula": "Ce2PaO6", "space_group": "P-3m1", "property": "electric field gradients and quadrupole couplings", "method": {"name": "r²SCAN", "program": "dft", "known_error": "In our tests on 74 crystals, none a known magnet or with a U, 83 quadrupole couplings lay typically 10% from the measured ones, but small ones can be far off, and in four salts with nearly degenerate d orbitals Fe's Mössbauer splittings were mostly 1.6 to 3 times too large."}, "notes": ["The gradients are for atoms at rest. Vzz is the tensor's principal value of largest size. A coupling is the size of eQVzz/h, for the isotope's tabulated quadrupole moment Q (Stone, IAEA, INDC(NDS)-0833, 2021). A site's number counts its element's sites in the structure's order.", "Spin–orbit coupling is left out, which can move the gradients at and beside Ce and Pa. In our tests it moved some heavy elements' by next to nothing, and Bi's in Bi₂Se₃ by over half.", "The gradients are those of the magnetic state, whose order, uneven filling of the orbitals or slight distortion can give a site a gradient or an asymmetry that the structure's symmetry forbids. Where it makes a site's atoms differ, the largest is given. An NQR line leaves out the hyperfine field of that order, which would split it.", "The remaining notes are on the crystal's structure and ground state.", "Few compounds of Pa have been made, so a missing competing phase is likelier than usual.", "r²SCAN leaves the 4f electron of trivalent Ce at the Fermi level, which can make an insulator a metal. A partly filled 4f shell has several states in r²SCAN, and a calculation can end in one that is up to 0.1 eV per atom above the lowest.", "Without a U, r²SCAN can turn an insulating oxide or halide with moments into a metal.", "r²SCAN can give a metal moments that are too large, or that the real one lacks, and can choose the wrong order."], "caution": "The crystal's structure or ground state is in some doubt; see the notes after the results.", "structure": {"cell": {"a": 3.883, "c": 9.441}, "sites": [["Ce", "2d", "1/3", "2/3", 0.336], ["Pa", "1a", 0, 0, 0], ["O", "2c", 0, 0, 0.2302], ["O", "2d", "1/3", "2/3", 0.0682], ["O", "2d", "1/3", "2/3", 0.5865]], "relaxed_in": "r²SCAN", "starting_structure": "a guess, made by putting other elements into another crystal's structure, and relaxing or resizing it with learned potentials"}, "values": {"sites": {"Ce": {"Vzz_1e21_V_per_m2": null}, "Pa": {"Vzz_1e21_V_per_m2": null}, "O1": {"Vzz_1e21_V_per_m2": 0.13, "asymmetry": 0.0, "Vzz_axis": "along c (towards a neighbouring Pa)", "isotope": "17O", "quadrupole_coupling_size_MHz": 0.08, "highest_NQR_line_MHz": 0.024}, "O2": {"Vzz_1e21_V_per_m2": -0.06, "asymmetry": 0.0, "Vzz_axis": "along c (towards a neighbouring Ce)", "isotope": "17O", "quadrupole_coupling_size_MHz": 0.035, "highest_NQR_line_MHz": 0.01}, "O3": {"Vzz_1e21_V_per_m2": -0.25, "asymmetry": 0.0, "Vzz_axis": "along c (towards a neighbouring Ce)", "isotope": "17O", "quadrupole_coupling_size_MHz": 0.153, "highest_NQR_line_MHz": 0.046}}}, "ground_state": {"method": "r²SCAN", "program": "dft", "energy_above_hull_meV_per_atom": 0, "magnetic_order": "ferromagnetic", "kind_of_order_is_decided_in_this_method": false}, "notes_on_the_results": {"notes": ["In 10²¹ V/m², Vzz comes out as +2.55 (asymmetry 0.00) at Ce and −16.3 (asymmetry 0.00) at Pa. That isn't given as a value, since the f shell may be partly filled, and this calculation can't be relied on for which of its orbitals are filled.", "By Löwdin's projections, O1's p orbital along the axis of Vzz holds 1.59 electrons, and the two across it 1.62 each on average; O2's p orbital along the axis of Vzz holds 1.61 electrons, and the two across it 1.59 each on average; O3's p orbital along the axis of Vzz holds 1.62 electrons, and the two across it 1.62 each on average. These counts move charge from anions to cations, so they compare only between sites with like neighbours, and to about 0.03 electron. In our tests an imbalance of under 0.2 electron followed the gradient poorly.", "The remaining notes are on the crystal's structure and ground state.", "The magnetic order is undecided, since the lowest states are too close to rank with confidence."]}, "run_times": {"this_property": ["r²SCAN single point with electric field gradients, 2 runs (9 atoms, spin-polarised): 54 s (1,792 k-points) and 90 s (3,087 k-points) on 16 vCPUs (Intel Xeon).", "r²SCAN single point (9 atoms, 1,152 k-points, spin-polarised): 54 s on 16 vCPUs (Intel Xeon).", "Together these used 53 vCPU-minutes."]}}